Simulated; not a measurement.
{"formula": "BaLaPd4Sn2", "space_group": "P-6m2", "property": "plasma frequency and Fermi velocity", "method": {"name": "r²SCAN", "program": "The DFT code and BoltzTraP2 26.3.1", "known_error": "In our tests on 28 metals, its plasma frequencies missed the measured ones by 13% in the median and were mostly too high, most of all in the magnets Fe and FeSn, at 1.7 and 2.6 times the measured."}, "notes": ["BoltzTraP2 interpolated the bands from 220 irreducible k-points. The sums over the Fermi surface are at 300 K, without spin–orbit coupling. The plasma frequency is Drude's, unscreened. All electrons are taken to have one mean free path λ, which isn't calculated. Correlations that make electrons heavier are left out."], "structure": {"cell": {"a": 4.636, "c": 10.417}, "sites": [["Ba", "1a", 0, 0, 0], ["La", "1d", "1/3", "2/3", 0.5], ["Pd", "2g", 0, 0, 0.3218], ["Pd", "2h", "1/3", "2/3", 0.216], ["Sn", "2i", "2/3", "1/3", 0.2648]], "relaxed_in": "r²SCAN", "starting_structure": "a calculated one from the Open Quantum Materials Database"}, "values": {"plasma_frequency_eV": 5.01, "rms_fermi_velocity_1e5_m_per_s": 6.17, "resistivity_times_mean_free_path_1e-16_ohm_m2": 13.6, "lowest_plasma_frequency_eV": 1.73, "highest_plasma_frequency_eV": 6.01, "resistivity_times_mean_free_path_along_best_axis_1e-16_ohm_m2": 9.65, "resistivity_times_mean_free_path_along_worst_axis_1e-16_ohm_m2": 72.8}, "ground_state": {"method": "r²SCAN", "program": "dft", "energy_above_hull_meV_per_atom": 38, "magnetic_order": "none"}, "notes_on_the_results": {"notes": ["The plasma frequency is 6.01 eV in the ab plane and 1.73 along c, with a root mean square of 5.01. On their own k-mesh, these sums have 0.61 states per eV and atom at the Fermi level.", "The resistivity times λ is 9.65 × 10⁻¹⁶ Ω m² in the ab plane and 72.8 along c, with a harmonic mean of 13.6."]}, "run_times": {"this_property": ["r²SCAN single point with band energies, 2 runs (8 atoms, 324 k-points): 26 s (bands at 42 k-points) and 50 s (bands at 96 k-points) on 4 vCPUs (AMD EPYC).", "r²SCAN single point with band energies, 3 runs (8 atoms, 324 k-points): from 18 s (bands at 220 k-points) to 34 s (bands at 320 k-points) on 16 vCPUs (AMD EPYC), summing to 79 s.", "BoltzTraP2, band interpolation and Boltzmann transport, 3 runs (8 atoms, 6 bands): from 9 s (42 irreducible k-points) to 11 s (220 irreducible k-points) on 4 vCPUs (AMD EPYC), summing to 29 s.", "Together these used 28 vCPU-minutes."]}}